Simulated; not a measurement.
{"formula": "HfTi2Ni2Pd2As4", "space_group": "Pm", "property": "Bader charges", "method": {"name": "r²SCAN, with Bader's analysis of the density", "program": "our DFT code", "known_error": "In our tests on over 100 crystals, our DFT code's and VASP's mean charges of an element differed by 0.01 e in the median, and by about 0.3 e at most, in perchlorates, where our DFT code's match a calculation with all the electrons."}, "notes": ["Sites are numbered by element in the order of the structure's list, and are given only where an element's atoms differ by 0.05 e or more.", "A Bader charge is not an oxidation state: in a salt it's usually smaller, and in an alloy it also counts how the atoms share the space.", "Our own script averages the atoms' charges, and gives any maximum of the density on a bond between two like atoms of a non-metal or metalloid to those atoms.", "Electrons between the atoms, as in an electride, count as an atom's unless the density has a maximum there.", "The values leave out spin–orbit coupling."], "values": {"mean_charges_e": {"Hf": 1.66, "Ti": 1.46, "Ni": -0.13, "Pd": -0.47, "As": -0.85}, "charges_of_unlike_sites_e": {"Ni1": -0.08, "Ni2": -0.18, "Pd1": -0.39, "Pd2": -0.54, "As1": -0.81, "As2": -0.59, "As3": -0.91, "As4": -1.09}, "mean_basin_volumes_Å3": {"Hf": 13.4, "Ti": 10.5, "Ni": 13.0, "Pd": 17.4, "As": 20.2}}, "structure": {"cell": {"a": 6.333, "b": 3.75, "c": 7.401, "beta": 91.79}, "sites": [["Hf", "1a", 0, 0, 0], ["Ti", "1a", 0.5012, 0, 0.1356], ["Ti", "1b", 0.9263, 0.5, 0.6344], ["Ni", "1a", 0.6009, 0, 0.7604], ["Ni", "1b", 0.3181, 0.5, 0.8767], ["Pd", "1a", 0.0978, 0, 0.3852], ["Pd", "1b", 0.8145, 0.5, 0.2557], ["As", "1a", 0.2263, 0, 0.699], ["As", "1a", 0.6778, 0, 0.456], ["As", "1b", 0.2399, 0.5, 0.1914], ["As", "1b", 0.6946, 0.5, 0.9277]], "relaxed_in": "r²SCAN", "starting_structure": "a calculated one from the Open Quantum Materials Database"}, "ground_state": {"method": "r²SCAN", "program": "our DFT code", "energy_above_hull_meV_per_atom": 31, "magnetic_order": "none"}, "run_times": {"this_property": ["Our DFT code, r²SCAN single point with Bader charges (11 atoms, 504 k-points): 23 s on 16 vCPUs (AMD EPYC)."]}}